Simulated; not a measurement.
{"material": "ZrCu₅ on ZnO(0001)", "family": "contacts to zinc oxide and gallium oxide", "design": {"semiconductor": "ZnO", "face": "(0001)", "contact": "ZrCu5"}, "name": "ZrCu₅ on ZnO(0001)", "semiconductor": "ZnO", "semiconductor_face": "(0001)", "contact": "ZrCu5", "contact_structure": "relaxed from COD 1524372", "contact_space_group": "F-43m", "spin": "none, so any magnetic order is left out", "terminating_element": null, "segregated_element": null, "method": "Periodic cells of alternating semiconductor and contact, each with two interfaces and its own orientation of the contact, which takes the strain. The learned potential PET-MAD chose each cell's endings and arrangement. Our DFT code then relaxed all but the semiconductor's middle in r²SCAN (PAW, 480 eV). A barrier joins r²SCAN's Fermi level to the bulk's HSE06 band edges through the electrostatic potential in that middle, with spin–orbit coupling in the valence edge. It is the named face's, and the interface energy is the mean of that face's and the opposite one's. The interface energy is against the bulk semiconductor and the strained contact, whose strain energy is the learned potential's, at the chemical potentials given, which are in the middle of any range that is left free, and against the pure element for any added atoms. That with no reservoir has each cell at the potentials that favour it least, of those that the two crystals allow. A relaxation has settled once its forces are under 0.12 eV/Å and the next step promises under 0.03 eV, or once they are under 0.35 eV/Å and two steps have gained under 0.03 eV.", "check_against_measurements": {"summary": "This method failed its comparison with measurements on such contacts. Against published electron barriers of 28 contacts on ZnO and β-Ga₂O₃, it was 0.57 eV off (root mean square), and 0.28 eV too low on average. The difference between two contacts was 0.75 eV off, which is worse than the 0.25 eV of predicting none, as it makes barriers vary with the metal far more than measured ones do. Compounds and interface energies are unchecked. That comparison came before the search was made to favour stoichiometric faces, and a rerun of most of its cases was still worse than predicting none. The calculated gaps of ZnO and β-Ga₂O₃ are only 2.50 and 4.19 eV, against a measured 3.35 (as quoted in Allen's thesis, University of Canterbury, 2008) and 4.88 (as quoted by Mock et al., Physical Review B 96, 245205, 2017), so hole barriers are probably too low. So these values are this method's, and aren't known to be a real contact's.", "properties": {}}, "notes": ["on this polar face the barrier is rough, as the potential's slope in the semiconductor's middle is followed in a straight line to the face", "every interface is clean and at 0 K; the search lets the outer 3 to 4 Å of each crystal mix, which for a reactive metal can take up most or all of the contact, as that may be only 11 Å thick", "the search is short and can miss the lowest arrangement, and the barriers have no image lowering or band bending", "the k-mesh is shifted to leave out the zone's centre, so states at a band's very edge aren't sampled; a negative barrier means that the Fermi level lies in the band, and its size is rough", "VASP supplied the band edges' small steps from the k-mesh to the true extrema, and the spin–orbit shift", "in choosing the cells, any more or less O than a stoichiometric face has was priced at whichever end of the semiconductor's range of chemical potentials favours it least", "the search could add or remove outer atoms, so the element that meets the contact needn't be the one that usually ends this face"], "caution": "Some of these results are doubtful; see the notes after them.", "electron_barrier_eV": -0.93, "hole_barrier_eV": 3.43, "hse06_band_gap_eV": 2.5, "interface_energy_J_per_m2": -0.73, "interface_energy_with_no_reservoir_J_per_m2": 0.1, "values_are": "means over the cells", "cells_without_a_result": 0, "barrier_standard_error_eV": 0.27, "barrier_standard_error_is": "from the 0.27 eV by which such a contact's cells usually scatter", "chemical_potentials_against_the_elements_eV": {"Zn": -1.64, "O": -1.64, "Zr": -0.41, "Cu": -0.08}, "cells": [{"contact_face": "(111)", "contact_strains_percent": [2.5, 2.5], "area_angstrom2": 63.6, "formula": "Cu44O63Zn60Zr13", "electron_barrier_eV": -0.93, "hole_barrier_eV": 3.43, "interface_energy_J_per_m2": -0.73, "rough_electron_barrier_at_the_opposite_face_eV": 0.05, "depth_of_the_deepest_atom_whose_bonding_differs_from_the_bulks_angstrom": 5.3, "k_mesh": [4, 4, 1], "largest_force_eV_per_angstrom": 0.09, "relaxation_settled": true, "thickest_mixed_layer_angstrom": 2.5, "contact_atoms": 57, "contact_atoms_over_3.6_angstrom_from_the_semiconductors": 25, "structure_from_the_learned_potential": {"lattice_angstrom": [[-1.619, 8.415, 0.0], [-6.478, -5.61, 0.0], [0.681, 1.608, 36.097]], "species": ["Cu", "Cu", "Cu", "Cu", "Cu", "Cu", "Cu", "Cu", "Cu", "Cu", "Cu", "Cu", "Cu", "Cu", "Zn", "Zr", "Zr", "Zr", "O", "O", "O", "O", "O", "O", "O", "Zn", "Zn", "Zn", "Zn", "Zn", "Zn", "O", "O", "O", "O", "O", "O", "O", "Zn", "Zn", "Zn", "Zn", "Zn", "Zn", "Zn", "O", "O", "O", "O", "O", "O", "O", "Zn", "Zn", "Zn", "Zn", "Zn", "Zn", "Zn", "O", "O", "O", "O", "O", "O", "O", "Zn", "Zn", "Zn", "Zn", "Zn", "Zn", "Zn", "O", "O", "O", "O", "O", "O", "O", "Zn", "Zn", "Zn", "Zn", "Zn", "Zn", "Zn", "O", "O", "O", "O", "O", "O", "O", "Zn", "Zn", "Zn", "Zn", "Zn", "Zn", "Zn", "O", "O", "O", "O", "O", "O", "O", "Zn", "Zn", "Zn", "Zn", "Zn", "Zn", "Zn", "Zn", "Zn", "Zn", "O", "O", "O", "O", "O", "Zn", "Zn", "Zn", "O", "Zn", "O", "Zn", "O", "O", "O", "O", "O", "O", "Zr", "Zr", "O", "Zr", "Zn", "Zr", "Cu", "Cu", "Zn", "Zn", "Cu", "Cu", "Cu", "Cu", "Cu", "Cu", "Cu", "Cu", "Cu", "Cu", "Cu", "Cu", "Cu", "Zr", "Zr", "Zr", "Cu", "Cu", "Cu", "Cu", "Cu", "Cu", "Cu", "Cu", "Cu", "Cu", "Cu", "Cu", "Cu", "Cu", "Cu", "Zr", "Zr", "Zr"], "cartesian_positions_angstrom": [[-5.513, 1.086, -14.747], [-6.37, -1.27, -14.726], [-1.534, 6.173, -14.731], [-1.508, -0.418, -14.596], [-3.969, 5.714, -14.571], [-4.762, 3.411, -14.57], [-3.145, 1.499, -14.56], [-0.702, 1.979, -14.523], [-4.753, -3.145, -14.431], [-2.378, 3.78, -13.573], [-3.961, -0.786, -13.533], [-7.236, 2.945, -13.436], [-2.689, 6.448, -12.687], [-4.603, 1.98, -12.648], [-6.641, 0.597, -12.658], [-6.256, -2.256, -12.325], [-1.816, 0.788, -12.218], [-4.798, 4.709, -11.849], [-6.464, -0.701, -10.95], [-1.443, 2.567, -10.956], [-4.848, -2.946, -10.916], [-3.236, 5.619, -10.888], [-4.707, 2.99, -10.834], [-0.278, 0.114, -10.815], [-3.113, 0.11, -10.679], [-6.554, 1.969, -10.507], [-1.734, 4.544, -10.139], [-4.705, -0.869, -10.106], [-3.276, 2.006, -9.977], [-1.623, -1.076, -9.918], [-6.315, -3.867, -9.842], [-6.5, 1.864, -8.472], [-1.634, 4.649, -8.226], [-4.832, -0.908, -8.195], [-3.237, 1.893, -8.095], [-4.877, 4.686, -8.149], [-1.6, -0.964, -8.038], [-6.453, -3.732, -7.994], [-6.488, 0.042, -7.617], [-4.944, 2.858, -7.593], [-3.298, 5.518, -7.479], [-4.762, -2.778, -7.464], [-8.022, 2.736, -7.479], [-3.23, 0.015, -7.446], [-1.62, 2.829, -7.425], [-4.859, -2.785, -5.511], [-6.478, 0.014, -5.647], [-3.242, 0.01, -5.513], [-4.884, 2.792, -5.606], [0.016, -0.017, -5.543], [-1.619, 2.813, -5.498], [-3.228, 5.598, -5.523], [-6.467, -3.751, -4.892], [-1.595, 4.697, -4.89], [-4.88, -0.918, -4.892], [-6.463, 1.852, -4.889], [-1.619, -0.946, -4.892], [-3.267, 1.892, -4.893], [-4.86, 4.655, -4.9], [-6.478, -3.74, -2.929], [-1.619, 4.675, -2.929], [-4.858, -0.935, -2.929], [-6.478, 1.87, -2.929], [-1.619, -0.935, -2.929], [-3.239, 1.87, -2.929], [-4.858, 4.675, -2.929], [-4.858, -2.805, -2.296], [-6.478, 0.0, -2.296], [-3.239, 0.0, -2.296], [-4.858, 2.805, -2.296], [0.0, 0.0, -2.296], [-1.619, 2.805, -2.296], [-3.239, 5.61, -2.296], [-4.858, -2.805, -0.316], [-6.478, 0.0, -0.316], [-3.239, 0.0, -0.316], [-4.858, 2.805, -0.316], [0.0, 0.0, -0.316], [-1.619, 2.805, -0.316], [-3.239, 5.61, -0.316], [-6.478, -3.74, 0.316], [-1.619, 4.675, 0.316], [-4.858, -0.935, 0.316], [-6.478, 1.87, 0.316], [-1.619, -0.935, 0.316], [-3.239, 1.87, 0.316], [-4.858, 4.675, 0.316], [-6.478, -3.74, 2.296], [-1.619, 4.675, 2.296], [-4.858, -0.935, 2.296], [-6.478, 1.87, 2.296], [-1.619, -0.935, 2.296], [-3.239, 1.87, 2.296], [-4.858, 4.675, 2.296], [-4.858, -2.805, 2.929], [-6.478, 0.0, 2.929], [-3.239, 0.0, 2.929], [-4.858, 2.805, 2.929], [0.0, 0.0, 2.929], [-1.619, 2.805, 2.929], [-3.239, 5.61, 2.929], [-4.865, -2.773, 4.947], [-6.501, -0.025, 4.924], [-3.262, -0.004, 4.926], [-4.856, 2.835, 4.944], [0.037, 0.013, 4.894], [-1.637, 2.78, 4.949], [-3.215, 5.597, 4.929], [-6.468, -3.73, 5.526], [-1.614, 4.644, 5.574], [-4.909, -0.917, 5.577], [-6.454, 1.838, 5.483], [-1.555, -0.956, 5.501], [-3.268, 1.875, 5.516], [-4.863, 4.715, 5.512], [-5.034, 2.873, 8.06], [-6.879, 0.16, 8.442], [-2.824, -0.3, 7.406], [-1.601, 4.486, 7.572], [-4.905, 4.725, 7.547], [-4.734, -0.816, 7.627], [-3.37, 1.748, 7.628], [-6.55, 1.86, 7.467], [-8.407, 2.629, 7.667], [-3.252, 5.376, 8.236], [-1.644, 2.615, 8.109], [-0.567, -1.621, 9.03], [-4.917, -2.711, 8.176], [-6.448, -3.824, 7.546], [-4.31, 0.602, 9.214], [-3.485, 5.056, 10.336], [-1.708, 2.451, 10.12], [-3.059, -0.49, 10.178], [-5.181, -2.727, 10.102], [-4.787, 2.429, 10.146], [-7.812, 2.702, 10.893], [-1.481, -1.416, 10.836], [-6.494, -3.721, 11.091], [-6.01, 0.143, 10.272], [-3.246, 3.308, 11.123], [-4.693, -1.243, 11.342], [-6.193, 1.653, 11.621], [-3.145, -1.935, 13.189], [-1.57, 2.707, 13.266], [-7.14, -0.578, 13.334], [-5.524, 4.065, 13.299], [-2.205, 0.338, 13.387], [-5.553, -2.438, 13.516], [-2.219, 6.903, 13.585], [-6.3, -4.754, 13.764], [-3.973, 2.208, 13.522], [-3.119, 4.664, 13.642], [-4.707, -0.052, 13.551], [-6.116, 1.726, 15.055], [-2.621, -2.067, 15.459], [-0.95, 2.671, 15.511], [-4.876, -3.785, 15.518], [-1.7, 5.435, 15.558], [-3.314, 0.804, 15.479], [-3.812, 3.563, 16.07], [-5.422, -1.045, 16.092], [-0.604, -0.167, 16.13], [-2.191, 1.723, 17.536], [-3.789, -2.953, 17.559], [-7.04, 0.806, 17.487], [-1.369, 4.05, 17.581], [-3.012, -0.62, 17.534], [-6.234, 3.125, 17.445], [-6.22, -3.426, 17.61], [-2.999, 5.924, 17.606], [-4.629, 1.267, 17.497], [-3.814, 3.587, 18.988], [-5.448, -1.07, 18.99], [-0.55, -0.136, 19.029], [-1.122, 2.638, 19.535], [-2.768, -1.993, 19.532], [-5.972, 1.766, 19.41], [-4.87, -3.837, 19.97], [-1.654, 5.454, 19.937], [-3.279, 0.755, 19.93]]}, "structure_relaxed_in_r2scan": {"lattice_angstrom": [[-1.619, 8.415, 0.0], [-6.478, -5.61, 0.0], [0.666, 1.618, 36.066]], "species": ["Cu", "Cu", "Cu", "Cu", "Cu", "Cu", "Cu", "Cu", "Cu", "Cu", "Cu", "Cu", "Cu", "Cu", "Zn", "Zr", "Zr", "Zr", "O", "O", "O", "O", "O", "O", "O", "Zn", "Zn", "Zn", "Zn", "Zn", "Zn", "O", "O", "O", "O", "O", "O", "O", "Zn", "Zn", "Zn", "Zn", "Zn", "Zn", "Zn", "O", "O", "O", "O", "O", "O", "O", "Zn", "Zn", "Zn", "Zn", "Zn", "Zn", "Zn", "O", "O", "O", "O", "O", "O", "O", "Zn", "Zn", "Zn", "Zn", "Zn", "Zn", "Zn", "O", "O", "O", "O", "O", "O", "O", "Zn", "Zn", "Zn", "Zn", "Zn", "Zn", "Zn", "O", "O", "O", "O", "O", "O", "O", "Zn", "Zn", "Zn", "Zn", "Zn", "Zn", "Zn", "O", "O", "O", "O", "O", "O", "O", "Zn", "Zn", "Zn", "Zn", "Zn", "Zn", "Zn", "Zn", "Zn", "Zn", "O", "O", "O", "O", "O", "Zn", "Zn", "Zn", "O", "Zn", "O", "Zn", "O", "O", "O", "O", "O", "O", "Zr", "Zr", "O", "Zr", "Zn", "Zr", "Cu", "Cu", "Zn", "Zn", "Cu", "Cu", "Cu", "Cu", "Cu", "Cu", "Cu", "Cu", "Cu", "Cu", "Cu", "Cu", "Cu", "Zr", "Zr", "Zr", "Cu", "Cu", "Cu", "Cu", "Cu", "Cu", "Cu", "Cu", "Cu", "Cu", "Cu", "Cu", "Cu", "Cu", "Cu", "Zr", "Zr", "Zr"], "cartesian_positions_angstrom": [[-5.521, 1.104, -14.785], [-6.375, -1.262, -14.75], [-1.552, 6.17, -14.742], [-1.526, -0.432, -14.637], [-3.981, 5.703, -14.554], [-4.78, 3.415, -14.571], [-3.152, 1.487, -14.581], [-0.705, 1.982, -14.566], [-4.767, -3.142, -14.456], [-2.412, 3.735, -13.562], [-3.981, -0.768, -13.52], [-7.253, 2.935, -13.422], [-2.674, 6.472, -12.696], [-4.589, 1.952, -12.679], [-6.622, 0.562, -12.69], [-6.263, -2.297, -12.362], [-1.804, 0.803, -12.29], [-4.792, 4.708, -11.79], [-6.471, -0.673, -10.979], [-1.48, 2.602, -10.954], [-4.842, -2.899, -10.914], [-3.221, 5.611, -10.874], [-4.728, 2.978, -10.811], [-0.249, 0.105, -10.8], [-3.1, 0.086, -10.695], [-6.55, 1.984, -10.498], [-1.71, 4.559, -10.124], [-4.719, -0.855, -10.12], [-3.27, 1.973, -9.996], [-1.608, -1.06, -9.925], [-6.364, -3.838, -9.87], [-6.495, 1.86, -8.458], [-1.628, 4.65, -8.206], [-4.831, -0.909, -8.198], [-3.231, 1.89, -8.099], [-4.87, 4.688, -8.128], [-1.601, -0.964, -8.032], [-6.452, -3.733, -8.007], [-6.48, 0.043, -7.615], [-4.936, 2.851, -7.605], [-3.285, 5.524, -7.479], [-4.769, -2.776, -7.476], [-8.018, 2.742, -7.492], [-3.23, 0.013, -7.458], [-1.616, 2.825, -7.431], [-4.858, -2.785, -5.508], [-6.476, 0.012, -5.634], [-3.239, 0.009, -5.512], [-4.881, 2.792, -5.598], [0.018, -0.015, -5.541], [-1.618, 2.811, -5.494], [-3.227, 5.597, -5.51], [-6.465, -3.749, -4.901], [-1.594, 4.695, -4.896], [-4.876, -0.917, -4.9], [-6.463, 1.855, -4.897], [-1.615, -0.943, -4.902], [-3.266, 1.891, -4.902], [-4.861, 4.656, -4.911], [-6.478, -3.74, -2.929], [-1.619, 4.675, -2.929], [-4.858, -0.935, -2.929], [-6.478, 1.87, -2.929], [-1.619, -0.935, -2.929], [-3.239, 1.87, -2.929], [-4.858, 4.675, -2.929], [-4.858, -2.805, -2.296], [-6.478, 0.0, -2.296], [-3.239, 0.0, -2.296], [-4.858, 2.805, -2.296], [0.0, 0.0, -2.296], [-1.619, 2.805, -2.296], [-3.239, 5.61, -2.296], [-4.858, -2.805, -0.316], [-6.478, 0.0, -0.316], [-3.239, 0.0, -0.316], [-4.858, 2.805, -0.316], [0.0, 0.0, -0.316], [-1.619, 2.805, -0.316], [-3.239, 5.61, -0.316], [-6.478, -3.74, 0.316], [-1.619, 4.675, 0.316], [-4.858, -0.935, 0.316], [-6.478, 1.87, 0.316], [-1.619, -0.935, 0.316], [-3.239, 1.87, 0.316], [-4.858, 4.675, 0.316], [-6.478, -3.74, 2.296], [-1.619, 4.675, 2.296], [-4.858, -0.935, 2.296], [-6.478, 1.87, 2.296], [-1.619, -0.935, 2.296], [-3.239, 1.87, 2.296], [-4.858, 4.675, 2.296], [-4.858, -2.805, 2.929], [-6.478, 0.0, 2.929], [-3.239, 0.0, 2.929], [-4.858, 2.805, 2.929], [0.0, 0.0, 2.929], [-1.619, 2.805, 2.929], [-3.239, 5.61, 2.929], [-4.863, -2.771, 4.945], [-6.5, -0.026, 4.92], [-3.267, 0.003, 4.922], [-4.845, 2.839, 4.936], [0.044, 0.007, 4.898], [-1.636, 2.773, 4.948], [-3.211, 5.61, 4.933], [-6.465, -3.73, 5.532], [-1.611, 4.64, 5.578], [-4.907, -0.914, 5.594], [-6.436, 1.837, 5.49], [-1.561, -0.938, 5.497], [-3.265, 1.876, 5.546], [-4.86, 4.716, 5.523], [-5.041, 2.877, 8.118], [-6.889, 0.163, 8.478], [-2.803, -0.295, 7.425], [-1.599, 4.484, 7.57], [-4.9, 4.712, 7.546], [-4.704, -0.824, 7.616], [-3.367, 1.742, 7.642], [-6.53, 1.858, 7.462], [-8.362, 2.641, 7.7], [-3.254, 5.35, 8.258], [-1.643, 2.616, 8.136], [-0.565, -1.615, 8.996], [-4.904, -2.701, 8.184], [-6.444, -3.822, 7.547], [-4.292, 0.615, 9.257], [-3.45, 5.059, 10.303], [-1.7, 2.455, 10.131], [-3.016, -0.508, 10.149], [-5.167, -2.72, 10.104], [-4.773, 2.453, 10.138], [-7.789, 2.708, 10.858], [-1.441, -1.413, 10.84], [-6.48, -3.726, 11.094], [-5.986, 0.149, 10.255], [-3.239, 3.318, 11.155], [-4.702, -1.233, 11.356], [-6.161, 1.652, 11.68], [-3.1, -1.932, 13.159], [-1.511, 2.707, 13.263], [-7.089, -0.566, 13.367], [-5.476, 4.065, 13.325], [-2.171, 0.35, 13.415], [-5.499, -2.448, 13.487], [-2.178, 6.903, 13.599], [-6.24, -4.785, 13.736], [-3.943, 2.213, 13.538], [-3.072, 4.652, 13.626], [-4.665, -0.062, 13.534], [-6.153, 1.715, 15.005], [-2.685, -2.053, 15.44], [-1.005, 2.675, 15.514], [-4.915, -3.775, 15.505], [-1.718, 5.427, 15.557], [-3.354, 0.792, 15.475], [-3.815, 3.595, 16.11], [-5.47, -1.052, 16.112], [-0.656, -0.17, 16.096], [-2.229, 1.729, 17.518], [-3.826, -2.942, 17.539], [-7.072, 0.818, 17.47], [-1.403, 4.058, 17.574], [-3.055, -0.614, 17.52], [-6.268, 3.131, 17.406], [-6.25, -3.438, 17.591], [-3.03, 5.936, 17.582], [-4.662, 1.276, 17.47], [-3.827, 3.596, 18.99], [-5.462, -1.077, 19.012], [-0.573, -0.141, 18.993], [-1.144, 2.646, 19.499], [-2.785, -1.984, 19.503], [-6.001, 1.781, 19.372], [-4.886, -3.859, 19.927], [-1.683, 5.484, 19.899], [-3.275, 0.769, 19.896]]}}], "notes_on_the_results": {"notes": ["in cell 1 one or more of the contact's atoms have at least four O neighbours, as in their oxide, which the mixed layer's thickness can miss; the barrier is that of this reacted interface", "at electron barriers under 0.37 eV the Fermi level is inside r²SCAN's own conduction band, whose electrons may hold the barrier up", "in its cell the two crystals have mixed, so the interface isn't abrupt: the barrier there is that of the mixed layer found, and not of the contact's own crystal and face, and the interface energy includes the heat of that reaction, as far as this thin cell and short search let it go", "the search could add or remove atoms at the chemical potentials given, as if from a reservoir, and the interface energy includes what that gained; had the two crystals been their only source, with pure elements left over, the same cells would give 0.10 J/m², or less if those elements reacted in turn"]}, "run_times": ["structure search with the learned potential PET-MAD (180 atoms): 660 s on 16 vCPUs (Intel Xeon).", "r²SCAN relaxation in our DFT code (180 atoms): 173 s on 16 vCPUs (AMD EPYC).", "r²SCAN single point in our DFT code (180 atoms): 1,261 s on 16 vCPUs (AMD EPYC)."]}